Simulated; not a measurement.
{"series": "Knocking Al, kicked with any ligands of its own, off Al, along the normal", "what_changes": "the face and its ending, and with them the slab", "about": "These values are gathered from the members' own records, and the series may have further members that aren't given here. A pair of members is compared in the methods that have both. The methods disagree on it if two put it in opposite orders, each by more than any stated margin, and it's otherwise too close to tell if one is within that margin. Signs are counted likewise. A percentage is null where the mean size is within the margin. Agreement between methods doesn't show that they're right.", "quantities": [{"quantity": "the least kick that takes it off, in eV", "methods_and_checks": ["Molecular dynamics in r²SCAN in VASP, on few k-points, with each threshold found to within 3%. Where surfaces are compared, each has one site, chosen for its few bonds to the host, and beside a foreign atom if any is. It needn't be the easiest site. A group's atoms all get the same velocity, and the threshold for a recoil of just one of them could be quite different. A sample was searched again in other functionals. Three thresholds in r²SCAN were checked against electron-beam damage. A threshold's largest part is the energy to free an atom, which was checked by 24 elements' cohesive energies, without zero-point or spin–orbit terms. In r²SCAN those are a mean of 0.36 eV (6%) off, and the differences between elements 0.51 eV (25%), of which 94% have the right sign. The three thresholds meet the marks that were set beforehand, but those differences miss theirs, of 20%, so a comparison between elemental solids is rough."], "members": [{"member": "bare Al(100): Al from atom 64, with 8 bonds to Al", "r²SCAN": 4.33}, {"member": "bare Al(110): Al from atom 56, with 7 bonds to Al", "r²SCAN": 3.97}, {"member": "bare Al(111): Al from atom 59, with 9 bonds to Al", "r²SCAN": 4.41}]}, {"quantity": "the frozen removal energy, in eV", "methods_and_checks": ["In VASP, on few k-points. The energy to take the kicked atoms far away with every atom frozen, theirs and the slab's, as single points on the r²SCAN structure. The slab and the free atoms are each neutral, and each the lowest that a few starting spins led to. The other methods start from r²SCAN's electronic states, and only rVV10 has long-range dispersion. Nothing relaxes, so it's more than a desorption energy. It can't be measured."], "members": [{"member": "bare Al(100): Al from atom 64, with 8 bonds to Al", "r²SCAN": 4.2, "r²SCAN+rVV10": 4.36, "PBEsol": 4.42, "RPBE": 3.66}, {"member": "bare Al(110): Al from atom 56, with 7 bonds to Al", "r²SCAN": 3.84, "r²SCAN+rVV10": 4.0, "PBEsol": 4.06, "RPBE": 3.32}, {"member": "bare Al(111): Al from atom 59, with 9 bonds to Al", "r²SCAN": 4.2, "r²SCAN+rVV10": 4.36, "PBEsol": 4.41, "RPBE": 3.64}], "agreement": {"margin": 0.1, "all methods": {"on_each_member's_sign": {"agree": 3, "disagree": 0}, "on_each_pair's_order": {"agree": 2, "disagree": 0, "too_close_to_tell": 1}}, "r²SCAN+rVV10 against r²SCAN": {"on_each_member's_sign": {"agree": 3, "disagree": 0}, "on_each_pair's_order": {"agree": 2, "disagree": 0, "too_close_to_tell": 1}, "mean_difference": 0.16, "mean_absolute_difference_as_percent_of_the_mean_size": 3.9, "mean_absolute_difference_in_changes_between_members_as_percent_of_their_mean_size": 0.0}, "PBEsol against r²SCAN": {"on_each_member's_sign": {"agree": 3, "disagree": 0}, "on_each_pair's_order": {"agree": 2, "disagree": 0, "too_close_to_tell": 1}, "mean_difference": 0.217, "mean_absolute_difference_as_percent_of_the_mean_size": 5.3, "mean_absolute_difference_in_changes_between_members_as_percent_of_their_mean_size": 2.8}, "RPBE against r²SCAN": {"on_each_member's_sign": {"agree": 3, "disagree": 0}, "on_each_pair's_order": {"agree": 2, "disagree": 0, "too_close_to_tell": 1}, "mean_difference": -0.54, "mean_absolute_difference_as_percent_of_the_mean_size": 13.2, "mean_absolute_difference_in_changes_between_members_as_percent_of_their_mean_size": 11.1}}}]}